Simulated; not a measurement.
{"formula": "Hg(HF2)2", "space_group": "Fddd", "property": "refractive index and optical absorption", "method": {"name": "r²SCAN by independent particles, moved to HSE06's gap, without excitons, local fields, phonons or spin–orbit coupling", "program": "dft", "known_error": "In our tests on 54 crystals with direct gaps over 1.2 eV, it missed the refractive index measured below the gap by 3% on average, while Abbe numbers were about a quarter too high, and absorption near the edge was often only half the measured."}, "notes": ["If p, d or f levels of Hg form a band edge, spin–orbit coupling mixes them, which can brighten a weak or forbidden transition, though not one that parity forbids, and can shrink the spread between polarisations.", "The onsets rest on HSE06's gap, which is too narrow in such halides, and leave out excitons, which lower a real edge and so take back part of that error. In our tests on five, that gap lay from 1.5 eV under the measured edge of absorption to 0.3 above it.", "The remaining notes are on the crystal's structure and ground state.", "The gap of a halide in r²SCAN is typically 25 to 35% too narrow, by our tests.", "With spin–orbit coupling a gap in r²SCAN is usually too narrow, so it needn't be nearer the real one than the gap without."], "caution": "Some of these results are doubtful; see the notes after them.", "values": {"refractive_index_at_long_wavelengths": 1.55, "electronic_permittivity": 2.41, "refractive_index_at_589_nm": 1.57, "refractive_index_at_589_nm_by_polarisation": {"along a": 1.59, "along b": 1.58, "along c": 1.53}, "birefringence_at_long_wavelengths": 0.062, "birefringence_at_589_nm": 0.064, "abbe_number": 54, "onset_of_direct_absorption_at_1_per_μm_eV": 5.54, "onset_above_band_gap_eV": 0.78, "onset_of_direct_absorption_at_10_per_μm_eV": 6.22, "direct_absorption_at_589_nm_per_μm": 0, "efficiency_of_an_ideal_solar_cell_0.5_μm_thick_by_direct_absorption_percent": 0.0}, "structure": {"origin_choice": 2, "cell": {"a": 5.579, "b": 10.322, "c": 10.62}, "sites": [["Hg", "8a", 0.125, 0.125, 0.125], ["H", "16g", 0.125, 0.125, 0.5042], ["F", "32h", 0.0319, 0.3048, 0.9929]], "relaxed_in": "r²SCAN", "starting_structure": "a calculated one, made by putting other elements into a structure from the Materials Project or the Crystallography Open Database and relaxing it with the learned potential PET-OMat"}, "ground_state": {"method": "r²SCAN", "program": "dft", "energy_above_hull_meV_per_atom": 0, "magnetic_order": "none"}, "notes_on_the_results": {"notes": ["Every transition is moved up by 1.46 eV, which makes the least direct gap 4.89 eV, as in HSE06. The band gap in HSE06 is 4.76 eV, and without phonons nothing is absorbed between the two.", "The transition across r²SCAN's least direct gap, at Γ, is forbidden or nearly so: its Kane energy 2|p|²/m is under 0.01 eV. The first transition at that point whose mean Kane energy is 1 eV or more lies 1.12 eV higher.", "Direct absorption that is under 1 per μm, but can still matter in a thick piece, begins at the least direct gap of 4.89 eV.", "Some polarisation reaches 1 per μm at 5.37 eV, and at 5.75 eV all of them do, a spread of 0.38 eV. By axis, it is first reached at 5.61 eV along a, 5.37 eV along b and 5.75 eV along c.", "Up to 12 eV, the mean ε₂, smoothed by 0.1 eV, has peaks of 1.7 at 7.8 eV and 1.6 at 8.6 eV.", "Spin–orbit coupling, which is left out, narrows the least direct gap by 0.29 eV, and may move the onsets by as much.", "The remaining notes are on the crystal's structure and ground state.", "Learned potentials relaxed some other structures of this formula and put them higher, and DFT didn't calculate them, so one may still be lower."]}, "run_times": {"this_property": ["HSE06 single point with band energies (14 atoms, 45 k-points, bands at 5 k-points): 8 s on 16 vCPUs (AMD EPYC).", "r²SCAN single point with independent-particle optics (14 atoms, 5×5×5 k-mesh, 87 bands, k·p interpolation between the k-points): 42 s on 4 vCPUs (Intel Xeon).", "r²SCAN single point with independent-particle optics (14 atoms, 5×5×5 k-mesh, 1 k-point for the optics, 21 empty bands): 11 s on 4 vCPUs (Intel Xeon).", "Together these used 5.7 vCPU-minutes."]}}